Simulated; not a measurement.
{"title": "Co-reactant's ligand exchange, on hydroxylated rutile SnO₂(110), with 4.7 terminal OH and 4.7 bridging OH per nm²: first In(NMe₂)₃ monomer binds at O–H and loses NMe₂ as HNMe₂; and in this step H₂O replaces the grafted group's NMe₂ with OH, releasing HNMe₂", "sort": "co-reactant's ligand exchange", "process": "Steps of this sort occur in a co-reactant's half-cycle of atomic layer deposition. These molecules and this surface are one of many combinations that were calculated for comparison, and need not be a working process.", "equation": "O–In(NMe₂)₂* + H₂O → O–In(NMe₂)(OH)* + HNMe₂", "notation": "A star marks what is bound to the surface. The atoms before a grafted atom count the surface's hydrogens that its ligands have taken, and it may be bonded to more. NMe₂ is dimethylamido.", "surface": "hydroxylated rutile SnO₂(110), with 4.7 terminal OH and 4.7 bridging OH per nm², carrying the product of O–H* + In(NMe₂)₃ → O–In(NMe₂)₂* + HNMe₂. Its In atom is bonded to one O and one OH of the face's own", "molecules": ["In(NMe₂)₃, tris(dimethylamido)indium", "H₂O, water", "HNMe₂, dimethylamine"], "series": [{"series": "on several surfaces: first In(NMe₂)₃ monomer binds at X–H and loses NMe₂ as HNMe₂; and in this step H₂O replaces the grafted group's NMe₂ with OH, releasing HNMe₂", "what_changes": "the surface", "here": "hydroxylated rutile SnO₂(110), with 4.7 terminal OH and 4.7 bridging OH per nm²"}, {"series": "on hydroxylated rutile SnO₂(110), with 4.7 terminal OH and 4.7 bridging OH per nm²: first M(NMe₂)₃ binds at O–H and loses NMe₂ as HNMe₂; and in this step H₂O replaces the grafted group's NMe₂ with OH, releasing HNMe₂", "what_changes": "the central atom M", "here": "In"}, {"series": "on hydroxylated rutile SnO₂(110), with 4.7 terminal OH and 4.7 bridging OH per nm²: first InL₃ binds at O–H and loses L as HL; and in this step H₂O replaces the grafted group's L with OH, releasing HL", "what_changes": "the ligand L", "here": "NMe₂"}], "method": {"slab": "The slab was cut from the bulk crystal, with 4 trilayers, of which the lowest 2 are held. Water was split on it, at places that were sought with the learned potential PET-MAD and ranked in r²SCAN+rVV10. Its back has the same ending, which is held too. The cell has r²SCAN+rVV10's own lattice constants. Binding on this face changes with the number of layers. On the bare slab, split water is bound about 0.1 eV (6%) more weakly than with five or six. For this record DFT relaxed all but the 90 held atoms of the slab's 198 (InSn₄₈C₄H₃₅N₂O₁₀₈), in a periodic cell of 11.71 by 11.71 Å at 70° (1.29 nm²) that is 32.5 Å high.", "dft": "Plane-wave PAW DFT in our DFT code, with a cutoff of 540 eV (around which the plane waves fade out), the Γ point alone, Gaussian smearing of 0.01 eV and a dipole correction. Each gas is one molecule in a box, at the same cutoff. Structures were converged on r²SCAN+rVV10's own forces, to 0.03 eV/Å unless a doubt says otherwise, by our optimiser, in which a learned potential only chooses the next point. Each energy is then a single point with a search for lower electronic states, magnetic ones included. The values in HSE06-D3(BJ), rev-vdW-DF2 and RPBE are such single points on r²SCAN+rVV10's structures, and not those methods' own minima or saddles. RPBE has no dispersion term, so can put a state that dispersion binds, as it does a large adsorbed molecule, far too high.", "search": "Paths were searched with the potential PET-MAD (PET-MAD-S 1.6, learned from r²SCAN without spin), with D3(BJ) added. From 4 choices of reacting atoms it relaxed 209 poses with the bonds half made, tried to climb from 28 of them to saddles, and drove the bonds from 20 other starts, and found 36 paths, repeats included. The choices were of these sorts: at the grafted In, with the molecule's hydrogen going straight to the NMe₂; at the grafted In, with the molecule's proton passed on by an OH bonded to one Sn; at the grafted In, with the molecule's proton passed on by an OH bonded to two Sn; at the grafted In, with the molecule's proton passed on by an OH bonded to one In and one Sn. A second learned potential made 141 further searches for saddles and relaxed 200 poses of the adsorbed gas. 5 of the lowest paths were then tried in DFT. The record gives one that runs downhill from the gas if there is one, and otherwise the lowest, preferring those without side reactions. Each saddle has a negative curvature in DFT, and was followed down on both sides. A lower path, or another reaction altogether, may exist. Any barrier between the gas and the path's start wasn't searched for in DFT.", "zero_point_terms": "They are harmonic, from the vibrations of 18 atoms at and around the reacting bonds, with all the others held. Each is for r²SCAN+rVV10's own states, and needn't suit a method whose value is between others.", "warnings": "The optimiser's points go through the program's interface for dynamics, which can warn of a trajectory's energy whenever the search jumps to an unrelated structure. A real change of electronic state at a given structure shows against its single point, and is then listed as a doubt."}, "known_errors": ["This sort of step missed our check against measurements. Against 4 measured apparent activation energies, of silanes with silica's OH and of water with Al–CH₃, with zero-point terms added, r²SCAN+rVV10 was off by 0.27 eV on average (31% of their mean size), and too low in 2. On the same structures the error was 0.26 eV (30%) in HSE06-D3(BJ), 0.28 eV (33%) in rev-vdW-DF2, 0.48 eV (56%) in RPBE. Of 5 differences over 0.3 eV between those cases, r²SCAN+rVV10 had the right sign in 3, and was off by 0.45 eV (55%) on average. One reference was measured in supercritical CO₂, and one is our slope through two measured rates. No barrier of a metal precursor, or on a nitride, was checked. As a rough test of energies, one molecule's ligand exchanges in r²SCAN+rVV10 released this share of a whole cycle's measured heat, which includes the film's condensation: 72% for Al₂O₃.", "In 97 random steps of this kind, searched with one potential, a second search with twice the tries found a path more than 0.1 eV lower, or one with no barrier, in 16, where barriers averaged 0.9 eV. Three slower ones hadn't ended, and neither search can find a mechanism that wasn't among its routes.", "On our structures, mostly of non-metals, VASP's single points repeated 133 of r²SCAN+rVV10's barriers to 0.008 eV on average (1% of their mean size), and 159 reaction energies to 0.012 eV (1%). A finer k-mesh moved such values by under 0.01 eV on average (under 1%), and by 0.17 eV at most.", "Energies are electronic ones, extrapolated to no smearing, with no zero-point, thermal or entropy terms and no spin–orbit coupling. They hold for this slab and coverage, and the slab's size wasn't varied for this case."], "doubts": ["Some of these results are doubtful; see the notes after them."], "reacting_bonds": {"site_and_mechanism": "at the grafted In, with the molecule's hydrogen going straight to the NMe₂", "bonds_to_form": ["H200–N182", "In180–O199"], "bonds_to_break": ["O199–H200"], "bonds_free_to_break_or_stay": ["In180–N182"]}, "outcome": "One saddle was found on the path. The path's largest rise is from the path's end to the products apart.", "values": [{"quantity": "barrier", "definition": "The energy of the saddle less that of the adsorbed complex. The path itself starts 0.14 eV above the latter, and no barrier between those two was calculated.", "eV": {"r²SCAN+rVV10": 0.51, "HSE06-D3(BJ)": 0.49, "rev-vdW-DF2": 0.48, "RPBE": 0.3}, "agreement": "The slab's 3 methods with dispersion span 0.03 eV, or 6% of r²SCAN+rVV10's value.", "zero_point_term_to_add_eV": {"r²SCAN+rVV10": -0.08}}, {"quantity": "saddle's energy from the gas", "definition": "The energy of the saddle less that of the reactants apart. It's negative where the saddle lies below the gas's level.", "eV": {"r²SCAN+rVV10": -0.51, "HSE06-D3(BJ)": -0.39, "rev-vdW-DF2": -0.44, "RPBE": -0.06}, "agreement": "The slab's 3 methods with dispersion agree on the sign, and span 0.12 eV, or 24% of r²SCAN+rVV10's value. RPBE, without dispersion, has the same sign as r²SCAN+rVV10.", "zero_point_term_to_add_eV": {"r²SCAN+rVV10": 0.02}}, {"quantity": "reverse barrier", "definition": "The energy of the saddle less that of the path's end.", "eV": {"r²SCAN+rVV10": 0.64, "HSE06-D3(BJ)": 0.6, "rev-vdW-DF2": 0.55, "RPBE": 0.57}, "agreement": "The slab's 3 methods with dispersion span 0.09 eV, or 14% of r²SCAN+rVV10's value.", "zero_point_term_to_add_eV": {"r²SCAN+rVV10": -0.16}}, {"quantity": "largest rise", "definition": "Each method's own largest rise from one state to a later one, between the reactants and the products, among the states that it calculated. In r²SCAN+rVV10 it's from the path's end to the products apart.", "eV": {"r²SCAN+rVV10": 0.9, "HSE06-D3(BJ)": 0.8, "rev-vdW-DF2": 0.76, "RPBE": 0.3}, "agreement": "The slab's 3 methods with dispersion span 0.14 eV, or 16% of r²SCAN+rVV10's value.", "zero_point_term_to_add_eV": {"r²SCAN+rVV10": -0.11}}, {"quantity": "adsorption energy", "definition": "The energy of the adsorbed complex less that of the reactants apart. It's negative where the gas binds, before it reacts. Only places near the reacting sites were searched.", "eV": {"r²SCAN+rVV10": -1.01, "HSE06-D3(BJ)": -0.89, "rev-vdW-DF2": -0.92, "RPBE": -0.36}, "agreement": "The slab's 3 methods with dispersion agree on the sign, and span 0.12 eV, or 12% of r²SCAN+rVV10's value. RPBE, without dispersion, has the same sign as r²SCAN+rVV10.", "zero_point_term_to_add_eV": {"r²SCAN+rVV10": 0.1}}, {"quantity": "reaction energy", "definition": "The energy of the products apart less that of the reactants apart. It's negative where the step releases energy. The surface after was relaxed from this path's end, and may not be in its lowest form.", "eV": {"r²SCAN+rVV10": -0.24, "HSE06-D3(BJ)": -0.19, "rev-vdW-DF2": -0.22, "RPBE": -0.57}, "agreement": "The slab's 3 methods with dispersion agree on the sign, and span 0.05 eV, or 21% of r²SCAN+rVV10's value. RPBE, without dispersion, has the same sign as r²SCAN+rVV10.", "zero_point_term_to_add_eV": {"r²SCAN+rVV10": 0.07}}, {"quantity": "reaction energy to the lowest product found", "definition": "The same equation's energy, to the lowest product of a separate search over sites and conformers, which a learned potential proposed and DFT relaxed. No path to that product was calculated. This case's series take this value. Its route or site, before it relaxed: at the grafted In, with the molecule's proton passed on by an OH bonded to one In and one Sn. In it O173 is bonded to H200, Sn144 and In180; In180 is bonded to O199, O173, O170, O161, N191 and O160; O199 is bonded to H201 and In180; H200 is bonded to O173. It's the lower of the two in r²SCAN+rVV10, but in RPBE the product of the plain reaction energy lies lower.", "eV": {"r²SCAN+rVV10": -0.49, "HSE06-D3(BJ)": -0.27, "rev-vdW-DF2": -0.35, "RPBE": -0.52}, "agreement": "The slab's 3 methods with dispersion agree on the sign, and span 0.22 eV, or 45% of r²SCAN+rVV10's value. RPBE, without dispersion, has the same sign as r²SCAN+rVV10."}, {"quantity": "reaction energy before anything leaves", "definition": "The energy of the path's end less that of the reactants apart.", "eV": {"r²SCAN+rVV10": -1.14, "HSE06-D3(BJ)": -1.0, "rev-vdW-DF2": -0.98, "RPBE": -0.63}, "agreement": "The slab's 3 methods with dispersion agree on the sign, and span 0.16 eV, or 14% of r²SCAN+rVV10's value. RPBE, without dispersion, has the same sign as r²SCAN+rVV10.", "zero_point_term_to_add_eV": {"r²SCAN+rVV10": 0.18}}, {"quantity": "desorption energy of what leaves", "definition": "The energy of the products apart less that of the path's end. It includes the surface's relaxation afterwards, and no barrier to it was searched for.", "eV": {"r²SCAN+rVV10": 0.9, "HSE06-D3(BJ)": 0.8, "rev-vdW-DF2": 0.76, "RPBE": 0.07}, "agreement": "The slab's 3 methods with dispersion agree on the sign, and span 0.14 eV, or 16% of r²SCAN+rVV10's value. RPBE, without dispersion, has the same sign as r²SCAN+rVV10.", "zero_point_term_to_add_eV": {"r²SCAN+rVV10": -0.11}}], "rate_constants": {"about": "log₁₀ of rates in s⁻¹ over one saddle at one site, by harmonic transition-state theory. Each takes its method's energies, and r²SCAN+rVV10's quantum vibrations of the atoms that the zero-point terms cover, with those under 50 cm⁻¹ raised to that. The spread is that of the methods with dispersion. It isn't the whole error, since tunnelling, other paths, anharmonic motion and the other atoms' entropy are left out. None is given where a barrier is too low for the theory, or from a molecule that the method binds by under 3kT. They haven't been checked against measurements, and aren't rates of growth or etching.", "tables": [{"of": "From the gas over the saddle. It's for a free site and an ideal gas at 1 Torr, and holds while adsorbed molecules mostly desorb again. None is given where they would mostly fill the site. The products lie above this saddle, so the whole step can be far slower.", "rates": [{"celsius": 400, "log10_per_second": {"r²SCAN+rVV10": null, "HSE06-D3(BJ)": 4.7, "rev-vdW-DF2": null, "RPBE": 2.2}}]}, {"of": "From the adsorbed complex over the saddle. The molecule can desorb instead, so this doesn't rank gases by how readily they react. The products lie above this saddle, so the whole step can be far slower.", "rates": [{"celsius": 100, "log10_per_second": {"r²SCAN+rVV10": 7.0, "HSE06-D3(BJ)": 7.1, "rev-vdW-DF2": 7.3, "RPBE": 9.7}, "spread_in_decades": 0.3}, {"celsius": 200, "log10_per_second": {"r²SCAN+rVV10": 8.2, "HSE06-D3(BJ)": 8.4, "rev-vdW-DF2": 8.5, "RPBE": 10.4}, "spread_in_decades": 0.3}, {"celsius": 300, "log10_per_second": {"r²SCAN+rVV10": 9.1, "HSE06-D3(BJ)": 9.2, "rev-vdW-DF2": 9.3, "RPBE": 10.9}, "spread_in_decades": 0.2}, {"celsius": 400, "log10_per_second": {"r²SCAN+rVV10": 9.7, "HSE06-D3(BJ)": 9.8, "rev-vdW-DF2": 9.9, "RPBE": 11.2}, "spread_in_decades": 0.2}]}, {"of": "Backwards from the path's end over the saddle. The molecule can desorb instead, so this doesn't rank gases by how readily they react.", "rates": [{"celsius": 100, "log10_per_second": {"r²SCAN+rVV10": 6.1, "HSE06-D3(BJ)": 6.6, "rev-vdW-DF2": 7.3, "RPBE": null}, "spread_in_decades": 1.2}, {"celsius": 200, "log10_per_second": {"r²SCAN+rVV10": 7.5, "HSE06-D3(BJ)": 7.9, "rev-vdW-DF2": 8.5, "RPBE": null}, "spread_in_decades": 1.0}, {"celsius": 300, "log10_per_second": {"r²SCAN+rVV10": 8.4, "HSE06-D3(BJ)": 8.7, "rev-vdW-DF2": 9.2, "RPBE": null}, "spread_in_decades": 0.8}, {"celsius": 400, "log10_per_second": {"r²SCAN+rVV10": 9.1, "HSE06-D3(BJ)": 9.3, "rev-vdW-DF2": 9.8, "RPBE": null}, "spread_in_decades": 0.7}]}]}, "states": {"about": "All of these are r²SCAN+rVV10's, unless a key names another method. An atom's number is its place in the cell, and a bonded neighbour is any atom within about 1.3 times the sum of the covalent radii, which at a saddle can be a mere contact. Energies count from the surface before the step, with any arriving gas far away. An imaginary wavenumber is from DFT's curvature along a direction that the optimiser's model gave, so its size is a lower limit. Stiff vibrations are the harmonic ones above 1300 cm⁻¹, of the atoms around the reacting bonds alone. A slab's gap and edges are those of the whole thin slab at its k-points, surface states and underside included, so they aren't the material's own. Where a molecule has no bound empty level, its LUMO is a state of its box. The dipole is the whole cell's, and is positive where its positive end is on top.", "in_order": [{"state": "the surface before the step", "is": "a minimum", "lengths_Å": {"In180–N182": 2.05}, "bonded_neighbours_Å": {"In180": "N182 2.05, N191 2.21, O161 2.06, O173 2.12", "N182": "C183 1.45, C181 1.45, In180 2.05"}, "bader_charges_e": {"In180": 1.77, "N182": -1.17}, "gap_eV": {"r²SCAN+rVV10": 0.71, "HSE06-D3(BJ)": 1.55}, "band_edges_from_the_vacuum_eV": {"r²SCAN+rVV10": {"highest_filled": -4.91, "lowest_empty": -4.21}, "HSE06-D3(BJ)": {"highest_filled": -5.56, "lowest_empty": -4.01}}, "dipole_e_Å": 0.7}, {"state": "the arriving gas", "is": "a molecule of H₂O", "lengths_Å": {"O199–H200": 0.96}, "stiff_vibrations_per_cm": [1642, 3811, 3913], "bonded_neighbours_Å": {"O199": "H200 0.96, H201 0.96", "H200": "O199 0.96"}, "bader_charges_e": {"O199": -1.13, "H200": 0.57}, "homo_lumo_gap_eV": {"r²SCAN+rVV10": 7.22, "HSE06-D3(BJ)": 7.97}}, {"state": "the adsorbed complex", "is": "a minimum off the path, the lowest that was found with the gas whole, which may lie at another site", "energy_eV": -1.01, "lengths_Å": {"O199–H200": 0.97, "O199–In180": 2.26, "H201–O170": 1.49}, "bonded_neighbours_Å": {"O170": "H179 0.98, Sn140 2.06", "In180": "N182 2.05, N191 2.26, O161 2.13, O173 2.19, O199 2.26", "O199": "H200 0.97, H201 1.04, In180 2.26", "H200": "O199 0.97", "H201": "O199 1.04"}, "bader_charges_e": {"O170": -1.26, "In180": 1.84, "O199": -1.22, "H200": 0.6, "H201": 0.65, "sum over the atoms from the gas": 0.03}, "gap_eV": {"r²SCAN+rVV10": 0.23, "HSE06-D3(BJ)": 0.95}, "dipole_e_Å": 0.51}, {"state": "the path's start", "is": "a minimum", "energy_eV": -0.87, "lengths_Å": {"H200–N182": 2.94, "In180–O199": 2.37, "O199–H200": 0.96, "In180–N182": 2.06}}, {"state": "the saddle", "is": "a saddle", "energy_eV": -0.51, "lengths_Å": {"H200–N182": 1.34, "In180–O199": 2.25, "O199–H200": 1.19, "In180–N182": 2.18}, "angles_deg": {"O199–H200–N182": 147, "In180–N182–H200": 73, "H200–O199–In180": 73, "N182–In180–O199": 66}, "imaginary_wavenumber_per_cm": 942, "bonded_neighbours_Å": {"In180": "O161 2.05, O173 2.21, O199 2.25, N182 2.18, N191 2.19, H200 2.21", "N182": "H200 1.34, C183 1.46, C181 1.46, In180 2.18", "O199": "H201 0.97, H200 1.19, In180 2.25", "H200": "O199 1.19, N182 1.34, In180 2.21"}, "bader_charges_e": {"In180": 1.85, "N182": -1.19, "O199": -1.23, "H200": 0.56}, "gap_eV": {"r²SCAN+rVV10": 1.6, "HSE06-D3(BJ)": 2.5}, "dipole_e_Å": 0.86}, {"state": "the path's end", "is": "a minimum", "energy_eV": -1.14, "lengths_Å": {"H200–N182": 1.02, "In180–O199": 2.04, "O199–H200": 2.46, "In180–N182": 2.34}, "bonded_neighbours_Å": {"In180": "O199 2.04, O161 2.08, O173 2.19, N191 2.22, N182 2.34", "N182": "H200 1.02, C183 1.47, C181 1.48, In180 2.34", "O199": "H201 0.96, In180 2.04", "H200": "N182 1.02"}, "bader_charges_e": {"In180": 1.88, "N182": -1.07, "O199": -1.23, "H200": 0.38}, "gap_eV": {"r²SCAN+rVV10": 2.07, "HSE06-D3(BJ)": 3.13}, "dipole_e_Å": 1.01}, {"state": "the surface after the step", "is": "a minimum", "lengths_Å": {"In180–O199": 1.99}, "stiff_vibrations_per_cm": [1369, 3201, 3498, 3836], "bonded_neighbours_Å": {"In180": "O199 1.99, O161 2.04, O173 2.10, N191 2.18", "O199": "H201 0.96, In180 1.99"}, "bader_charges_e": {"In180": 1.87, "O199": -1.19}, "gap_eV": {"r²SCAN+rVV10": 2.09, "HSE06-D3(BJ)": 3.16}, "band_edges_from_the_vacuum_eV": {"r²SCAN+rVV10": {"highest_filled": -6.53, "lowest_empty": -4.44}, "HSE06-D3(BJ)": {"highest_filled": -7.39, "lowest_empty": -4.23}}, "dipole_e_Å": 0.54}, {"state": "the leaving gas", "is": "a molecule of C₂H₇N", "lengths_Å": {"H200–N182": 1.01}, "bonded_neighbours_Å": {"N182": "H200 1.01, C181 1.45, C183 1.45", "H200": "N182 1.01"}, "bader_charges_e": {"N182": -1.03, "H200": 0.34}, "homo_lumo_gap_eV": {"r²SCAN+rVV10": 5.15, "HSE06-D3(BJ)": 5.6}}]}, "structures": {"about": "Positions in Å of the reacting groups and the atoms that hold them, with the vacuum along +z. The slab is periodic in its plane, so two bonded atoms may be printed a cell apart. The minima and saddles are r²SCAN+rVV10's.", "the path's start": "O161 4.01 10.99 19.72; O173 5.56 8.49 20.60; In180 4.55 10.26 21.56; C181 2.04 9.48 23.07; N182 3.49 9.43 23.11; C183 3.93 8.15 23.63; H184 1.59 8.62 22.55; H185 1.63 9.48 24.10; H186 1.68 10.38 22.57; H187 3.57 7.29 23.04; H188 3.56 8.01 24.66; H189 5.02 8.08 23.67; N191 6.52 10.99 22.23; O199 3.54 12.34 22.10; H200 3.06 12.33 22.93; H201 2.98 12.85 21.45", "the saddle": "O161 4.02 10.99 19.75; O173 5.53 8.47 20.62; In180 4.78 10.33 21.54; C181 2.05 9.39 22.85; N182 3.37 9.94 23.15; C183 3.87 9.44 24.42; H184 2.08 8.32 22.64; H185 1.38 9.55 23.70; H186 1.62 9.90 21.98; H187 4.14 8.37 24.38; H188 3.11 9.56 25.20; H189 4.75 10.00 24.73; N191 6.79 10.75 22.30; O199 3.95 12.20 22.48; H200 3.41 11.28 23.00; H201 3.36 12.71 21.89", "the path's end": "O161 4.04 10.96 19.77; O173 5.57 8.42 20.61; In180 4.70 10.18 21.58; C181 2.42 8.62 23.20; N182 3.90 8.71 23.23; C183 4.51 7.40 23.46; H184 2.13 7.96 22.38; H185 2.05 8.21 24.14; H186 2.02 9.61 23.04; H187 4.26 6.74 22.63; H188 4.14 6.95 24.39; H189 5.60 7.49 23.52; N191 6.71 10.81 22.29; O199 3.63 11.42 22.80; H200 4.12 9.34 24.00; H201 3.31 12.19 22.31"}, "notes_on_the_results": {"doubts": ["On the prepared surface one NMe₂ had taken a further hydrogen, which the equations don't show."]}, "run_times": ["search for the lowest product with the learned potential PET-MAD and D3(BJ), 2 runs (201 to 208 atoms): 1,771 to 1,875 s each on 16 vCPUs (AMD EPYC).", "first guesses at the step's saddles with the learned potential PET-MAD and D3(BJ), 2 runs (201 to 208 atoms): 736 to 1,007 s each on 16 vCPUs (AMD EPYC, Intel Xeon).", "relaxations with a learned potential, and not DFT, 3 runs (191 to 201 atoms): 48 to 87 s each on one shared H100.", "r²SCAN+rVV10 relaxation in our DFT code, with the learned potential PET-MAD choosing the steps, 15 runs (180 to 201 atoms): 51 to 690 s each on 16 vCPUs (AMD EPYC, Intel Xeon).", "r²SCAN+rVV10 single point in our DFT code, with a search for lower electronic states, 18 runs (180 to 201 atoms): 71 to 327 s each on 16 vCPUs (AMD EPYC, Intel Xeon).", "r²SCAN+rVV10 relaxation of a molecule in our DFT code, with the learned potential PET-MAD choosing the steps (28 atoms): 374 s on 16 vCPUs (Intel Xeon).", "r²SCAN+rVV10 single point of a molecule in our DFT code, with a search for lower electronic states (28 atoms): 30 s on 16 vCPUs (AMD EPYC).", "search for the step's paths with the learned potential PET-MAD and D3(BJ) (201 atoms): 11,709 s on 16 vCPUs (AMD EPYC).", "searches for saddles and their ends with a learned potential, and not DFT, 3 runs (201 atoms): 27 to 546 s each on one shared H100.", "turning groups about their bonds, with no energies: 4 s on 4 vCPUs (AMD EPYC).", "checks of the proposed structures with the learned potential PET-MAD and D3(BJ), 2 runs (201 atoms): 129 to 422 s each on 8 vCPUs (Intel Xeon).", "r²SCAN+rVV10 relaxation of a molecule in our DFT code, with the learned potential PET-MAD choosing the steps, 3 runs (3 to 10 atoms): 12 to 33 s each on 8 vCPUs (AMD EPYC).", "r²SCAN+rVV10 single point of a molecule in our DFT code, with a search for lower electronic states, 3 runs (3 to 10 atoms): 15 to 36 s each on 8 vCPUs (AMD EPYC).", "r²SCAN+rVV10 search for saddles and their ends in our DFT code, with the learned potential PET-MAD choosing the steps (201 atoms): 2,127 s on 16 vCPUs (Intel Xeon).", "rev-vdW-DF2 single point in our DFT code, with a search for lower electronic states, 2 runs (191 to 198 atoms): 107 to 237 s each on 16 vCPUs (Intel Xeon).", "RPBE single point in our DFT code, with a search for lower electronic states, 2 runs (191 to 198 atoms): 66 to 134 s each on 16 vCPUs (AMD EPYC, Intel Xeon).", "HSE06-D3(BJ) single point in our DFT code, with a search for lower electronic states, 2 runs (191 to 198 atoms): 25 to 29 s each on one H100.", "ωB97M-V single point in our DFT code, with a search for lower electronic states (191 atoms): 45 s on one H100.", "rev-vdW-DF2 single point of a molecule in our DFT code, with a search for lower electronic states, 2 runs (3 to 10 atoms): 11 to 22 s each on 8 vCPUs (AMD EPYC, AMD EPYC 9755).", "RPBE single point of a molecule in our DFT code, with a search for lower electronic states, 2 runs (3 to 10 atoms): 6 to 13 s each on 8 vCPUs (AMD EPYC, AMD EPYC 9755).", "HSE06-D3(BJ) single point of a molecule in our DFT code, with a search for lower electronic states, 2 runs (3 to 10 atoms): 12 to 18 s each on 8 vCPUs (AMD EPYC).", "rev-vdW-DF2 single points on 4 structures in our DFT code, with a search for lower electronic states (201 atoms): 473 s on 16 vCPUs (AMD EPYC).", "RPBE single points on 4 structures in our DFT code, with a search for lower electronic states (201 atoms): 641 s on 16 vCPUs (Intel Xeon).", "HSE06-D3(BJ) single points on 4 structures in our DFT code, with a search for lower electronic states (201 atoms): 78 s on one H100.", "r²SCAN+rVV10 force constants by finite differences in our DFT code, 5 runs (191 to 201 atoms): 644 to 2,380 s each on 16 vCPUs (AMD EPYC, Intel Xeon).", "r²SCAN+rVV10 force constants by finite differences in our DFT code, 2 runs (3 to 10 atoms): 35 to 192 s each on 8 vCPUs (AMD EPYC)."]}